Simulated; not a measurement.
{"formula": "Y3CuAl3", "space_group": "C2/m", "property": "surface energy and work function", "of": {"face": "(0 1 0)", "termination": "Y3CuAl3, with Y3CuAl3 at 2.19 Å beneath it as cut"}, "method": {"name": "r²SCAN on a slab", "program": "dft", "known_error": "In our r²SCAN tests on four faces of Fe and Ni, work functions were 0.25 to 1.0 eV too low, and Fe's mean surface energy matched measurement; other magnets' are untested."}, "notes": ["The slab was started in the crystal's magnetic order, and no other was tried at the face.", "The surface stress is rough: in our test on one face of a metal, it went from 0.8 to 1.9 N/m with the mesh and the thickness.", "The cut breaks 22.0 Y–Al (3.05 to 3.33 Å), 6.9 Y–Y (3.78 to 3.90 Å), 5.5 Y–Cu (3.17 to 3.28 Å) and 2.7 Cu–Al (2.49 Å) bonds per nm², for the two new faces together.", "The slab is bare and stoichiometric. A learned potential (PET-OMat) chose its cut and starting positions, from which r²SCAN relaxed it. A reconstruction may have been missed, and no other thickness was tried."], "caution": "The crystal's structure or ground state is in some doubt; see the notes after the results.", "structure": {"cell": {"a": 10.815, "b": 4.388, "c": 14.365, "beta": 110.54}, "sites": [["Y", "4i", 0.0304, 0, 0.3826], ["Y", "4i", 0.1015, 0, 0.9204], ["Y", "4i", 0.2483, 0, 0.2287], ["Cu", "4i", 0.2511, 0, 0.6016], ["Al", "4i", 0.3558, 0, 0.4597], ["Al", "4i", 0.3906, 0, 0.923], ["Al", "4i", 0.453, 0, 0.7602]], "relaxed_in": "r²SCAN", "starting_structure": "a calculated one from the Alexandria database", "slab": {"atoms": 70, "thickness_A": 11.0, "surface_cell": {"a": 10.82, "b": 14.36, "gamma": 110.5}}}, "values": {"surface_energy_J_per_m2": 1.39, "work_function_eV": 3.61, "tensile_surface_stress_averaged_over_directions_N_per_m": 1.0, "outer_atoms_move_out_from_slab_middle_A": {"Y": -0.05, "Cu": -0.25, "Al": {"least": -0.12, "greatest": 0.0}}}, "ground_state": {"method": "r²SCAN", "program": "dft", "energy_above_hull_meV_per_atom": 30, "magnetic_order": "ferromagnetic"}, "notes_on_the_results": {"notes": ["The remaining notes are on the crystal's structure and ground state.", "DFT often gives a metal weak moments that the real one lacks, so this one's may not be real."]}, "run_times": {"this_property": ["The learned potential PET-OMat, first guess at the structure, which DFT may not use (14 atoms): 9 s on 4 vCPUs (AMD EPYC).", "The learned potential PET-OMat, screening and relaxations of candidate slabs, 3 runs (at most 96 atoms): from 30 s (1 face) to 4.6 min (16 faces) on 16 vCPUs, summing to 5.6 min.", "r²SCAN relaxation in a fixed cell, 3 runs (spin-polarised, cell with vacuum): from 41 s (14 atoms, 81 k-points, 4 steps) to 8.1 min (70 atoms, 12 k-points, 5 steps) on 16 vCPUs, summing to 11 min.", "r²SCAN single point, 6 runs (spin-polarised): from 54 s (14 atoms, 169 k-points, cell with vacuum) to 5.2 min (70 atoms, 20 k-points, cell with vacuum) on 16 vCPUs (Intel Xeon), summing to 18 min.", "Together these used 9.3 vCPU-hours.", "These runs were for 3 cuts of its faces together."]}}